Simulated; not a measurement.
{"formula": "BaNb2O4", "space_group": "Pbcm", "property": "large polarons", "method": {"name": "r²SCAN, by Fröhlich's model and Feynman's solution of it, from the band masses, the Born charges and the vibrations at Γ", "program": "dft", "known_error": "In our tests on six simple semiconductors and halides, the electrons' coupling lay within 20% of the value that follows from measurements in five (listed by Devreese, arXiv:cond-mat/0004497) and was half of it in CuCl (whose measured phonon we took from memory), and holes, edges of d or f bands and compounds of Pb, Bi or Po weren't tested."}, "notes": ["Masses are in electron masses, at the polar phonons' energy from each band edge, and α is the Fröhlich coupling. The model leaves out short-range forces, which can trap a carrier whatever its α.", "Here k is in the reciprocal vectors of the cell that is given."], "caution": "Some of these results are doubtful; see the notes after them.", "values": {"electron_frohlich_coupling": null, "electron_polaron_binding_meV": null, "electron_polaron_mass_m_e": null, "hole_frohlich_coupling": 0.764, "hole_polaron_binding_meV": 27, "hole_polaron_mass_m_e": 0.64, "mean_longitudinal_polar_phonon_meV": 35}, "structure": {"cell": {"a": 5.12, "b": 13.248, "c": 5.907}, "sites": [["Ba", "4d", 0.2085, 0.0038, 0.25], ["Nb", "4c", 0.3481, 0.25, 0], ["Nb", "4d", 0.1533, 0.748, 0.25], ["O", "4d", 0.4815, 0.6519, 0.25], ["O", "4d", 0.4882, 0.8451, 0.25], ["O", "8e", 0.0127, 0.1513, 0.5045]], "relaxed_in": "r²SCAN", "starting_structure": "a guess, made by putting other elements into another crystal's structure, and relaxing or resizing it with learned potentials"}, "ground_state": {"method": "r²SCAN", "program": "dft", "energy_above_hull_meV_per_atom": 44, "magnetic_order": "none"}, "notes_on_the_results": {"notes": ["ε∞ is 8.41 and ε₀ is 13.5, and 1/ε∞ − 1/ε₀, as a mean over directions, is 0.0481. The longitudinal polar modes that screen most lie between 10 and 81 meV. One mean stands for them only roughly.", "Electrons, at a point near k = (0.17, 0, 0.14): the conductivity mass is 1.1, and α uses ⟨√m⟩² = 1.2. Summed over the polar modes, α is 1.16, and with a mean phonon of 35 meV the length √(ħ/2mω) is 9.4 Å. The polaron is bound by 41.1 meV, and its mass is 1.4. With the band's anisotropy, the coupling is taken to add to the polaron's mass as α = 1.30 would in a round band. By direction and band, the masses run from about 0.52 to 2.5 or more, so one mass stands for them only roughly. None of these numbers for the electrons counts as a value, since in r²SCAN another valley at Γ, or a flat stretch of the band, lies within 0.05 eV of their edge, and the model leaves that out.", "Holes, at Γ: the conductivity mass is 0.56, and α uses ⟨√m⟩² = 0.56. Summed over the polar modes, α is 0.76, and with a mean phonon of 35 meV the length √(ħ/2mω) is 14.0 Å. The polaron is bound by 26.7 meV, and its mass is 0.64.", "With so narrow a calculated gap, ε∞ and a light band's mass can be far off, and the polarons' values with them.", "The remaining notes are on the crystal's structure and ground state.", "At its size, the gap in r²SCAN is typically 20 to 40% too narrow, by our tests, and can be under half the real one."]}, "run_times": {"this_property": ["r²SCAN DFPT Γ-point phonons, permittivity and Born charges with their ground state (28 atoms, 60 k-points, further k-points of its own for the field's response): 2.8 min on 16 vCPUs (AMD EPYC).", "r²SCAN single point with band energies, 2 runs (28 atoms, 60 k-points): 20 s (bands at 56 k-points) and 29 s (bands at 197 k-points) on 16 vCPUs (AMD EPYC).", "r²SCAN single point with band energies, 3 runs (28 atoms, 60 k-points): from 23 s (bands at 1 k-point) to 26 s (bands at 4 k-points) on 4 vCPUs (AMD EPYC), summing to 72 s.", "Together these used 62 vCPU-minutes."]}}